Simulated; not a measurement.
{"formula": "Bi2SF4", "space_group": "P4_2/mnm", "property": "Bader charges", "method": {"name": "r²SCAN, with Bader's analysis of the density", "program": "our DFT code", "known_error": "In our tests on over 100 crystals, our DFT code's and VASP's mean charges of an element differed by 0.01 e in the median, and by about 0.3 e at most, in perchlorates, where our DFT code's match a calculation with all the electrons."}, "notes": ["A Bader charge is not an oxidation state: in a salt it's usually smaller, and in an alloy it also counts how the atoms share the space.", "Our own script averages the atoms' charges, and gives any maximum of the density on a bond between two like atoms of a non-metal or metalloid to those atoms.", "The values leave out spin–orbit coupling.", "The remaining notes are on the crystal's structure and ground state.", "Without spin–orbit coupling, the gap in r²SCAN of a compound of Pb, Bi or Po can be far wider than the real one, as it is in PbTe and Bi₂Te₃.", "With spin–orbit coupling a gap in r²SCAN is usually too narrow, so it needn't be nearer the real one than the gap without."], "values": {"mean_charges_e": {"Bi": 2.05, "S": -1.0, "F": -0.77}, "mean_basin_volumes_Å3": {"Bi": 16.7, "S": 23.7, "F": 11.7}}, "structure": {"cell": {"a": 7.305, "c": 3.895}, "sites": [["Bi", "4f", 0.2839, 0.2839, 0], ["S", "2a", 0, 0, 0], ["F", "8i", 0.1642, 0.5899, 0]], "relaxed_in": "r²SCAN", "starting_structure": "a calculated one from the Alexandria database"}, "ground_state": {"method": "r²SCAN", "program": "our DFT code", "energy_above_hull_meV_per_atom": 52, "magnetic_order": "none"}, "run_times": {"this_property": ["Our DFT code, r²SCAN single point with Bader charges (14 atoms, 180 k-points): 16 s on 4 vCPUs (AMD EPYC)."]}}